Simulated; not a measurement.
{"formula": "Y2Si2O7", "space_group": "C2/m", "property": "core-level binding energy in X-ray photoemission", "of": {"line": "O 1s"}, "method": {"name": "HSE06 without the valence electrons' spin–orbit coupling, with a core electron taken out of one atom in a supercell of 55 atoms, and the valence electrons relaxed (ΔSCF)", "program": "dft", "known_error": "In our tests without moments, this calculation in HSE06 missed 25 measured lines of B to Ti by 0.45 eV on average, mostly on the low side."}, "notes": ["The hole leaves the supercell charged. The DFT code adds 0.76 eV for its periodic images, with the electrons' permittivity of 2.9 to 3.1 that it gives in r²SCAN.", "Counted from the valence band's top, an energy tells as much of that top as of the atom's charge, and a spectrum that is counted from the Fermi level would lie higher.", "The sites of O are numbered as the structure lists them, and a value without a site is the mean over its atoms.", "The energies are the calculation's own, with no measured line to set their scale. In the supercell, the DFT code's search for a lower state of the electrons was off. Satellites, vibrations and surfaces are left out.", "The remaining notes are on the crystal's structure and ground state.", "The gap in r²SCAN is typically 20 to 30% too narrow, by our tests."], "structure": {"cell": {"a": 6.884, "b": 8.992, "c": 4.732, "beta": 101.8}, "sites": [["Y", "4g", 0, 0.3065, 0], ["Si", "4i", 0.2179, 0, 0.4128], ["O", "2c", 0, 0, 0.5], ["O", "4i", 0.3798, 0, 0.7144], ["O", "8j", 0.2357, 0.1489, 0.2224]], "relaxed_in": "r²SCAN", "starting_structure": "a measured one from the Crystallography Open Database"}, "values": {"binding_energy_from_the_valence_band_top_eV": 527.05, "binding_energy_from_the_valence_band_top_by_site_eV": {"O1": 527.82, "O2": 526.86, "O3": 526.96}, "counted_from": "the valence band's top"}, "ground_state": {"method": "r²SCAN", "program": "dft", "energy_above_hull_meV_per_atom": 0, "magnetic_order": "none"}, "notes_on_the_results": {"notes": ["The same calculation in plain r²SCAN gives a mean of 528.56 eV. Part of that difference is the core's own, and alike in all of the element's crystals."]}, "run_times": {"this_property": ["HSE06 single point (11 atoms, 30 k-points): 7 s on 16 vCPUs (AMD EPYC).", "r²SCAN DFPT permittivity and Born charges with their ground state (11 atoms, 75 k-points, 75-point k-mesh for the density and further k-points of its own for the field's response): 7 s on 16 vCPUs (AMD EPYC).", "pydefect, image-charge correction: 2 s on 4 vCPUs (AMD EPYC).", "HSE06 ΔSCF core-level binding energy from a ground state and a spin-polarised core-hole run, 3 runs (55 atoms, 6 k-points): 6.6 to 9.6 min each on 16 vCPUs (AMD EPYC), summing to 25 min.", "r²SCAN single point (11 atoms, 30 k-points): 6 s on 4 vCPUs (AMD EPYC).", "r²SCAN ΔSCF core-level binding energy from a ground state and a spin-polarised core-hole run, 3 runs (55 atoms, 6 k-points): 35 to 40 s each on 16 vCPUs (AMD EPYC), summing to 1.9 min.", "Together these used 7.1 vCPU-hours."]}}